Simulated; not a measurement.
{"formula": "C10H20MnO12", "space_group": "P-1", "property": "magnetic ground state among collinear orders", "method": {"name": "r²SCAN+U+rVV10 (U = 1.7 eV on Mn)", "program": "dft", "known_error": "On oxides and halides with a U in our tests, it told rightly whether a magnet has a net moment or is an antiferromagnet in 158 of 184, missed measured ordered moments by 0.3 μB on average, and gave an order to 10 of 11 that really have none. Its competing phases and elements may have used any of our builds. Put on one zero, their energies agreed within 0.13 meV per atom in nine of ten, but about one magnetic run in fifty ended in another state."}, "notes": ["The moments are spins alone, and a site's is that within a sphere whose radius is about 0.4 of its atom's shortest bond.", "In our tests on oxides of divalent Mn or Ni, the gap in r²SCAN with a U was mostly too narrow, by up to 1.8 eV."], "caution": "Some of these results are doubtful; see the notes after them.", "values": {"magnetic_order": "ferromagnetic", "kind_of_order_is_decided_in_this_method": false, "net_moment_μB_per_formula_unit": 5.0, "magnetisation_T": 0.16, "site_moments_μB": {"Mn": 4.28}, "list_of_orders": [{"order": "spins opposed in all of the Mn–Mn pairs at 5.41 Å, none at 6.36 Å and all at 11.39 Å", "energy_meV_per_magnetic_atom": -0.1}, {"order": "spins opposed in all of the Mn–Mn pairs at 5.41 Å, none at 6.36 Å and none at 11.39 Å", "energy_meV_per_magnetic_atom": -0.1}, {"order": "spins opposed in all of the Mn–Mn pairs at 5.41 Å, all at 6.36 Å and none at 11.39 Å", "energy_meV_per_magnetic_atom": 0.0}, {"order": "spins opposed in all of the Mn–Mn pairs at 5.41 Å, all at 6.36 Å and all at 11.39 Å", "energy_meV_per_magnetic_atom": 0.0}, {"order": "parallel spins", "energy_meV_per_magnetic_atom": 0}]}, "structure": {"cell": {"a": 5.408, "b": 6.358, "c": 11.386, "alpha": 101.62, "beta": 93.28, "gamma": 107.26}, "sites": [["Mn", "1a", 0, 0, 0], ["H", "2i", 0.0071, 0.129, 0.7907], ["H", "2i", 0.1216, 0.7161, 0.7126], ["H", "2i", 0.1787, 0.1889, 0.4233], ["H", "2i", 0.2237, 0.689, 0.0455], ["H", "2i", 0.3019, 0.2559, 0.8494], ["H", "2i", 0.2931, 0.0695, 0.5899], ["H", "2i", 0.3487, 0.7621, 0.9327], ["H", "2i", 0.3546, 0.1428, 0.2018], ["H", "2i", 0.3559, 0.3714, 0.1643], ["H", "2i", 0.4427, 0.7355, 0.456], ["C", "2i", 0.0679, 0.6219, 0.6192], ["C", "2i", 0.1009, 0.3243, 0.4578], ["C", "2i", 0.1695, 0.4473, 0.5775], ["C", "2i", 0.3752, 0.7762, 0.2766], ["C", "2i", 0.4451, 0.2344, 0.6196], ["O", "2i", 0.1505, 0.1264, 0.8484], ["O", "2i", 0.1891, 0.7401, 0.9717], ["O", "2i", 0.275, 0.9329, 0.2965], ["O", "2i", 0.3362, 0.4093, 0.6595], ["O", "2i", 0.3493, 0.212, 0.1326], ["O", "2i", 0.34, 0.6341, 0.1771]], "relaxed_in": "r²SCAN+U+rVV10 (U = 1.7 eV on Mn)", "starting_structure": "a measured one from the Crystallography Open Database"}, "ground_state": {"method": "r²SCAN+U+rVV10", "program": "dft", "energy_above_hull_meV_per_atom": 127}, "notes_on_the_results": {"notes": ["By their coarse meshes of k-points, the list's energies can be several meV off.", "The lowest orders that were compared lie within 1 meV per magnetic atom of each other, so in this method the crystal would order only below about 10 K, if at all, unless other pairs of spins couple more strongly.", "Its volume ends 6% smaller than in the measured structure from which it began. The calculation leaves out thermal and zero-point expansion.", "The magnetic order is undecided, since the lowest states are too close to rank with confidence. One of them has opposed spins and no net moment, and the values are for another.", "This is the lowest state found from eight collinear starts. The list's distances and energies, per Mn, are from rougher runs with fewer k-points, on the structure relaxed from parallel spins. With the full k-points, and relaxed only where that promised a gain, the best other state lies within 0.1 meV per Mn of it. The list leaves out further states, from 0.0 up."]}}